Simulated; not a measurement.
{"formula": "Mg3NiO4", "space_group": "Cmmm", "property": "electric field gradients and quadrupole couplings", "method": {"name": "r²SCAN+U (U = 2.4 eV on Ni)", "program": "our DFT code", "known_error": "In our tests on 74 crystals, none a known magnet or with a U, 83 quadrupole couplings lay typically 10% from the measured ones, but small ones can be far off, and in four salts with nearly degenerate d orbitals Fe's Mössbauer splittings were mostly 1.6 to 3 times too large."}, "notes": ["The gradients are for atoms at rest. Vzz is the tensor's principal value of largest size. A coupling is the size of eQVzz/h, for the isotope's tabulated quadrupole moment Q (Stone, IAEA, INDC(NDS)-0833, 2021). A site's number counts its element's sites in the structure's order.", "The gradient at Ni is less sure than the known error says. In our repeats of gradients over 0.3 × 10²¹ V/m² that passed our other checks, our DFT code's and VASP's sizes differed by over a quarter at 17 of 48 sites of Ni and 12 of 44 of Ir, against 4% of all others.", "The gradients are those of the magnetic state, whose order, uneven filling of the orbitals or slight distortion can give a site a gradient or an asymmetry that the structure's symmetry forbids. Where it makes a site's atoms differ, the largest is given. An NQR line leaves out the hyperfine field of that order, which would split it.", "The remaining notes are on the crystal's structure and ground state.", "In our tests on oxides of divalent Mn or Ni, the gap in r²SCAN with a U was mostly too narrow, by up to 1.8 eV.", "r²SCAN+U can choose the wrong magnetic order, or give one to a crystal that really has none."], "caution": "Some of these results are doubtful; see the notes after them.", "structure": {"cell": {"a": 5.927, "b": 8.39, "c": 2.973}, "sites": [["Mg", "2a", 0, 0, 0], ["Mg", "4f", 0.25, 0.25, 0.5], ["Ni", "2b", 0.5, 0, 0], ["O", "4h", 0.2478, 0, 0.5], ["O", "4i", 0, 0.2484, 0]], "relaxed_in": "r²SCAN+U (U = 2.4 eV on Ni)", "starting_structure": "a calculated one from the Open Quantum Materials Database"}, "values": {"sites": {"Mg1": {"Vzz_1e21_V_per_m2": 0.126, "asymmetry": 0.96, "Vzz_axis": "along a", "isotope": "25Mg", "quadrupole_coupling_size_MHz": 0.605, "highest_NQR_line_MHz": 0.161}, "Mg2": {"Vzz_1e21_V_per_m2": 0.099, "asymmetry": 0.27, "Vzz_axis": "at 39° to its shortest bond (to O)", "isotope": "25Mg", "quadrupole_coupling_size_MHz": 0.475, "highest_NQR_line_MHz": 0.14}, "Ni": {"Vzz_1e21_V_per_m2": 0.077, "asymmetry": 0.65, "isotope": "61Ni", "quadrupole_coupling_size_MHz": 0.301, "highest_NQR_line_MHz": 0.161}, "O1": {"Vzz_1e21_V_per_m2": -2.48, "asymmetry": 0.01, "isotope": "17O", "quadrupole_coupling_size_MHz": 1.53, "highest_NQR_line_MHz": 0.46}, "O2": {"Vzz_1e21_V_per_m2": 2.46, "asymmetry": 0.05, "isotope": "17O", "quadrupole_coupling_size_MHz": 1.52, "highest_NQR_line_MHz": 0.456}}}, "ground_state": {"method": "r²SCAN+U", "program": "our DFT code", "energy_above_hull_meV_per_atom": 8, "magnetic_order": "antiferromagnetic"}, "notes_on_the_results": {"notes": ["Where the asymmetry is near 1, Vzz's sign and axis say little.", "The remaining notes are on the crystal's structure and ground state.", "The crystal lies 8 meV per atom above another structure of this formula, one from the Materials Project in space group Pm-3m."]}, "run_times": {"this_property": ["Our DFT code, r²SCAN+U single point with electric field gradients (16 atoms, 270 k-points, spin-polarised): 15 s on 16 vCPUs (AMD EPYC)."]}}